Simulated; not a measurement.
{"series": "WOCl4* + Si* → WOCl3* + SiCl*, on the clean faces of conductors", "what_changes": "the face", "about": "These values are gathered from the members' own records, and the series may have further members that aren't given here. A pair of members is compared in the methods that have both. The methods disagree on it if two put it in opposite orders, each by more than any stated margin, and it's otherwise too close to tell if one is within that margin. Signs are counted likewise. A percentage is null where the mean size is within the margin. Agreement between methods doesn't show that they're right.", "quantities": [{"quantity": "the reaction's energy, in eV", "methods_and_checks": ["Plane-wave PAW DFT. rev-vdW-DF2 made the structures and vibrations, from starts that learned potentials proposed, and r²SCAN+rVV10, optB88-vdW and RPBE are single points on those structures. optB88-vdW is close kin to rev-vdW-DF2, so their agreement shows little, and RPBE has no dispersion, so it binds large fragments too weakly. A star marks what is adsorbed. Each fragment is alone in its cell on a clean face, where a film that grows is crowded and rough. Energies are electronic, with no zero-point energy unless they say so. Against 9 binding energies of H, O and small molecules on Ru, Rh and Ir, derived from measurements, the mean absolute error was 0.33 eV (29% of the mean size) in rev-vdW-DF2, 0.49 (43%) in r²SCAN+rVV10, 0.33 (29%) in optB88-vdW and 0.29 (25%) in RPBE. In rev-vdW-DF2, all of them were too strong. RPBE's error is mostly that of NH₃ and two alkanes, which it binds too weakly or not at all. In rev-vdW-DF2, 7 differences between them of over 0.2 eV (0.61 on average) were 25% off, and 100% had the right sign. So rev-vdW-DF2 missed our pass mark (0.2 eV and 25%, with differences under 50% off and 85% right in sign). Trends between faces are barely tested. No measured case had a halogen, a precursor or a large ligand, or was on Mo or a compound. In all 26 whole reactions that were checked against tabulated enthalpies (of metal halides, carbonyls and RuO₄), all four methods put the way from the gaseous precursor to the film too far uphill, by a mean 1.6 to 1.9 eV a molecule (47% to 57% of the mean size). Their spread doesn't show this error, and how it's shared among the steps is unknown."], "members": [{"member": "W(110)", "rev-vdW-DF2": -0.52, "r²SCAN+rVV10": -0.51, "optB88-vdW": -0.57, "RPBE": -1.07}, {"member": "tetragonal WSi₂(112)", "note": "WOCl3* moves an atom of the slab by 1.48 Å, so it doesn't simply lie on the face as that was cut.", "rev-vdW-DF2": -0.62, "r²SCAN+rVV10": -0.84, "optB88-vdW": -0.58, "RPBE": -0.45}], "agreement": {"margin": 0.05, "all methods but RPBE": {"on_each_member's_sign": {"agree": 2, "disagree": 0}, "on_each_pair's_order": {"agree": 0, "disagree": 0, "too_close_to_tell": 1}}, "all methods": {"on_each_member's_sign": {"agree": 2, "disagree": 0}, "on_each_pair's_order": {"agree": 0, "disagree": 1}}, "r²SCAN+rVV10 against rev-vdW-DF2": {"on_each_member's_sign": {"agree": 2, "disagree": 0}, "on_each_pair's_order": {"agree": 1, "disagree": 0}, "mean_difference": -0.105, "mean_absolute_difference_as_percent_of_the_mean_size": 20.2, "mean_absolute_difference_in_changes_between_members_as_percent_of_their_mean_size": 230.0}, "optB88-vdW against rev-vdW-DF2": {"on_each_member's_sign": {"agree": 2, "disagree": 0}, "on_each_pair's_order": {"agree": 0, "disagree": 0, "too_close_to_tell": 1}, "mean_difference": -0.005, "mean_absolute_difference_as_percent_of_the_mean_size": 7.9, "mean_absolute_difference_in_changes_between_members_as_percent_of_their_mean_size": 90.0}, "RPBE against rev-vdW-DF2": {"on_each_member's_sign": {"agree": 2, "disagree": 0}, "on_each_pair's_order": {"agree": 0, "disagree": 1}, "mean_difference": -0.19, "mean_absolute_difference_as_percent_of_the_mean_size": 63.2, "mean_absolute_difference_in_changes_between_members_as_percent_of_their_mean_size": 720.0}}}, {"quantity": "the barrier, as the rise from the reactants to the highest of them, the top and the products, in eV", "methods_and_checks": ["Plane-wave PAW DFT. rev-vdW-DF2 made the structures and vibrations, from starts that learned potentials proposed, and r²SCAN+rVV10, optB88-vdW and RPBE are single points on those structures. optB88-vdW is close kin to rev-vdW-DF2, so their agreement shows little, and RPBE has no dispersion, so it binds large fragments too weakly. A star marks what is adsorbed. Each fragment is alone in its cell on a clean face, where a film that grows is crowded and rough. Energies are electronic, with no zero-point energy unless they say so. Against 15 barriers of small molecules on Ru, Rh, Ir and NiAl, derived from measurements (three are those of functionals that match molecular beams, one of them RPBE), the mean absolute error was 0.41 eV (46% of the mean size) in rev-vdW-DF2, 0.50 (55%) in r²SCAN+rVV10, 0.35 (39%) in optB88-vdW and 0.16 (18%) in RPBE. On average rev-vdW-DF2 put the 7 from the gas 0.56 eV (77%) too low, the 5 splittings on the surface 0.29 eV (31%) too low and the 3 recombinations 0.28 eV (22%) too high. In rev-vdW-DF2, 29 differences between them of over 0.2 eV (0.87 on average) were 58% off, and 86% had the right sign. So rev-vdW-DF2 missed our pass mark (0.2 eV and 25%, with differences under 50% off and 85% right in sign). RPBE met it. Trends between faces are barely tested. No measured case had a halogen, a precursor or a large ligand, or was on Mo or a silicide. In all 26 whole reactions that were checked against tabulated enthalpies (of metal halides, carbonyls and RuO₄), all four methods put the way from the gaseous precursor to the film too far uphill, by a mean 1.6 to 1.9 eV a molecule (47% to 57% of the mean size). Their spread doesn't show this error, and how it's shared among the steps is unknown."], "members": [{"member": "W(110)", "rev-vdW-DF2": 0.77, "r²SCAN+rVV10": 0.84, "optB88-vdW": 0.78, "RPBE": 0.67}, {"member": "tetragonal WSi₂(112)", "note": "WOCl3* moves an atom of the slab by 1.48 Å, so it doesn't simply lie on the face as that was cut. On a rigid slab the saddle has no imaginary mode, so its lowest one is left out of the rates. ", "rev-vdW-DF2": 0.46, "r²SCAN+rVV10": 0.48, "optB88-vdW": 0.56, "RPBE": 0.6}], "agreement": {"margin": 0.05, "all methods but RPBE": {"on_each_member's_sign": {"agree": 2, "disagree": 0}, "on_each_pair's_order": {"agree": 1, "disagree": 0}}, "all methods": {"on_each_member's_sign": {"agree": 2, "disagree": 0}, "on_each_pair's_order": {"agree": 1, "disagree": 0}}, "r²SCAN+rVV10 against rev-vdW-DF2": {"on_each_member's_sign": {"agree": 2, "disagree": 0}, "on_each_pair's_order": {"agree": 1, "disagree": 0}, "mean_difference": 0.045, "mean_absolute_difference_as_percent_of_the_mean_size": 7.3, "mean_absolute_difference_in_changes_between_members_as_percent_of_their_mean_size": 16.1}, "optB88-vdW against rev-vdW-DF2": {"on_each_member's_sign": {"agree": 2, "disagree": 0}, "on_each_pair's_order": {"agree": 1, "disagree": 0}, "mean_difference": 0.055, "mean_absolute_difference_as_percent_of_the_mean_size": 8.9, "mean_absolute_difference_in_changes_between_members_as_percent_of_their_mean_size": 29.0}, "RPBE against rev-vdW-DF2": {"on_each_member's_sign": {"agree": 2, "disagree": 0}, "on_each_pair's_order": {"agree": 1, "disagree": 0}, "mean_difference": 0.02, "mean_absolute_difference_as_percent_of_the_mean_size": 19.5, "mean_absolute_difference_in_changes_between_members_as_percent_of_their_mean_size": 77.4}}}]}